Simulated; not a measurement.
{"formula": "CaNbO3", "space_group": "R3c", "property": "band gap", "method": {"name": "HSE06, without phonons or spin–orbit coupling", "program": "dft", "known_error": "In our tests HSE06 left no gap in two magnets that are measured to have one of about 1 eV or more."}, "notes": ["The calculation keeps the crystal's symmetry, so it could miss a gap that needs orbitals or charges to order, or atoms to pair.", "An atomic sphere holds only a third to three quarters of a 4d or 5d ion's spin.", "The remaining notes are on the crystal's structure and ground state.", "Without a U, r²SCAN can turn an insulating oxide or halide with moments into a metal.", "r²SCAN can give a metal moments that are too large, or that the real one lacks, and can choose the wrong order."], "caution": "Some of these results are doubtful; see the notes after them.", "structure": {"cell": {"a": 5.6, "c": 13.708}, "sites": [["Ca", "6a", 0, 0, 0], ["Nb", "6a", 0, 0, 0.2358], ["O", "18b", 0.0898, 0.3376, 0.3162]], "relaxed_in": "r²SCAN", "starting_structure": "a calculated one from the Open Quantum Materials Database"}, "values": {"band_gap_eV": 0.0, "sizes_of_the_largest_moments_within_atomic_spheres_μB": {"Nb": 0.48}}, "ground_state": {"method": "r²SCAN", "program": "dft", "energy_above_hull_meV_per_atom": 84, "band_gap_eV": 0.0, "magnetic_order": "ferromagnetic", "kind_of_order_is_decided_in_this_method": false}, "notes_on_the_results": {"notes": ["It isn't counted as a half-metal in HSE06: the minority spin has a gap of 4.94 eV, but the Fermi level lies at or beyond its upper edge.", "HSE06's state is the lower of two that were found with the d or f orbitals filled differently, by 3 meV per atom.", "HSE06's run for the gap ends with other moments than the ground state's: the net moment per formula unit goes from 0.18 to 1.00 μB and the moment on one Nb goes from 0.09 to 0.48 μB.", "The remaining notes are on the crystal's structure and ground state.", "Another structure of this formula, one from the Materials Project in space group Pnma, lies 23 meV per atom below the crystal.", "The magnetic order is undecided, since a rougher run with opposed spins, which are slight within the atomic spheres, ended near or below parallel spins and wasn't followed up."]}, "run_times": {"this_property": ["HSE06 single point with band energies, 2 runs (10 atoms, 5×5×5 k-mesh, bands at 8 k-points, spin-polarised): 55 to 82 s each on 16 vCPUs (AMD EPYC).", "PBEsol+U single point, 2 runs (10 atoms, 3×3×3 k-mesh, spin-polarised): 22 to 30 s each on 4 vCPUs (AMD EPYC).", "PBEsol+U search for the lowest filling of the orbitals (10 atoms, 3×3×3 k-mesh, spin-polarised, light settings): 2.2 min on 4 vCPUs (AMD EPYC).", "PBEsol+U single point, 2 runs (10 atoms, 3×3×3 k-mesh, spin-polarised): 6 to 8 s each on 4 vCPUs (AMD EPYC).", "Together these used 50 vCPU-minutes."]}}